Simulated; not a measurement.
{"material": "amorphous SiO₂/largely crystalline HfO₂ with an oxide layer of 50% La and 50% Sm", "family": "dipole layers between amorphous silica and largely crystalline hafnia", "design": {"dopant": "La", "codopant": "Sm", "share": 50}, "added_cations_1e14_per_cm2": {"La": 3.63, "Sm": 3.63}, "method": "Learned potentials made this structure. NEP89 quenched the two films, and PET-MAD relaxed them, and then, with every mass set to 25 u, melted the middle of the stack at 5000 K, held it at 3200 K for 4.5 ps, cooled it to 1400 K in 9 ps and then to 100 K, and relaxed it. r²SCAN in our DFT code at 500 eV (PAW, Γ point, dipole correction) then relaxed it for up to 12 steps, towards 0.12 eV/Å. Atoms tagged 0 stayed where the potentials put them, and those tagged 2 moved as one body. The undoped stacks' and crystalline oxides' values were calculated beforehand in our DFT code, with the same PAW files. A threshold shift is the vacuum step of a blank, which is the same stack with a layer of HfO₂, less this stack's. The learned potential is poor for open 4f shells, so it melted Y in place of Sm, and only the DFT relaxation tells the two apart. There Sm is trivalent, with its 4f electrons held in the core, so their levels are left out of the gap.", "check_against_measurements": "This method missed its check: for six elements, differences between mean shifts were 0.32 V off, where 0.25 was allowed and predicting no change gives 0.44. That supports a large change's direction, and not its size. The other quantities are unchecked. No measured shift was compared for Sm.", "limits": "There is no silicon channel, gate metal or fixed charge, and the layer was put at the interface by hand. The potentials have no explicit long-range electrostatics. PET-MAD's energies favour large dipoles more than r²SCAN's do, so it probably exaggerates differences between layers. The slab's free faces can set its gap. The melt's height is fixed by an assumed volume for each oxide, which the added thickness mostly repeats.", "note": "This is one small glass. Its step scatters from glass to glass by 0.6 to 1.2 V, depending on the layer, so only the mean of many is a prediction. A state's shares are as our DFT code divides it among the atoms, and another division would give other shares.", "caution": "Some of these results are doubtful; see the notes after them.", "zero_of_the_shifts": "The blank only adds HfO₂ to HfO₂, which should shift nothing, yet its vacuum step lies 0.26 ± 0.05 V from that of the stack with no layer, for an unknown cause. So the zero of these shifts is unsure by about that much, and those from the blank were mostly more negative than the measured ones.", "threshold_shift_of_all_cells_V": {"mean": -0.546, "standard_error": 0.072, "cells": 128, "mean_from_the_stack_with_no_layer": -0.282}, "r2SCAN": {"vacuum_step_hafnia_less_silica_eV": -1.534, "slab_gap_eV": 3.789, "highest_filled_state_shares": {"Si": 0.0, "O": 0.95, "Hf": 0.04, "La": 0.0, "Sm": 0.0}, "lowest_empty_state_shares": {"Si": 0.0, "O": 0.42, "Hf": 0.56, "La": 0.01, "Sm": 0.01}, "threshold_shift_V": 0.008, "largest_force_left_eV_per_angstrom": 0.087, "dopants": {"La": {"effective_coordination_number": 5.06, "oxygen_bond_angstrom": 2.431, "share_of_its_oxygens_on_Si": 0.4, "share_of_its_oxygens_on_Hf": 0.65}, "Sm": {"effective_coordination_number": 5.26, "oxygen_bond_angstrom": 2.345, "share_of_its_oxygens_on_Si": 0.57, "share_of_its_oxygens_on_Hf": 0.52}}, "Si_O_Si_bridges": 40, "oxygens_on_one_Si": 16, "O_O_bonds": 0}, "structure_from_the_learned_potentials": {"cell_angstrom": [10.5, 10.5, 30.0], "elements": "Si Si O O Si O Si O Si Si O O O O O O Si O O Si O O Si O O O O O Si O O O O Si O O Si Si O O Si O Si Si O O Si Si O O O O O O Si O O O O O O O Si O O Si O Si Si O O Si O O O Hf Hf O Hf Hf O Hf Hf O O O O O O Hf O O O O O O O O O Hf Hf O O O Hf Hf O O O Hf O O O O Hf O Hf O O Hf Hf O Hf Hf Hf Hf O O O O O Hf O Hf O O O O O Hf O O O Hf O La La O O O O O La O O Sm La O Sm O O O Sm Sm", "tags": "10101111000111100010000110110000000110011110001110101001110001100001000111221222111212212211122122212112111212222121112212112121112222112121112211111111111111111111", "positions_angstrom": [[9.937, 4.98, 10.968], [3.743, 7.962, 6.422], [4.536, 5.638, 13.51], [6.683, 7.696, 8.317], [5.026, 6.013, 15.038], [1.252, 7.815, 9.772], [5.441, 8.249, 11.303], [2.667, 5.6, 9.496], [7.82, 4.75, 7.475], [2.595, 2.684, 7.751], [5.491, 1.182, 6.588], [3.647, 9.369, 14.226], [6.346, 6.891, 10.771], [0.455, 2.729, 13.559], [5.881, 9.587, 10.478], [7.615, 5.301, 8.993], [2.109, 6.927, 8.731], [10.08, 1.79, 8.587], [8.762, 4.615, 12.051], [6.416, 6.373, 9.201], [4.412, 10.348, 8.55], [3.906, 3.559, 8.07], [4.159, 0.345, 7.014], [5.92, 8.571, 12.859], [3.945, 7.747, 11.299], [9.396, 4.462, 7.311], [5.998, 9.724, 15.256], [4.438, 1.293, 10.819], [6.806, 7.455, 6.705], [1.114, 6.364, 7.599], [6.284, 1.548, 9.084], [2.072, 2.208, 9.187], [2.573, 7.153, 5.57], [4.028, 4.717, 9.191], [5.128, 5.672, 8.538], [10.436, 3.734, 10.072], [10.093, 7.827, 9.806], [6.64, 1.864, 7.519], [7.368, 5.939, 6.449], [5.172, 0.58, 13.163], [2.049, 9.273, 14.022], [0.718, 5.314, 11.936], [1.342, 1.654, 12.749], [9.496, 8.738, 6.777], [3.752, 9.564, 6.122], [1.523, 3.654, 7.078], [7.433, 9.964, 16.142], [0.558, 2.272, 9.801], [4.593, 4.451, 10.681], [0.493, 5.216, 5.382], [3.976, 7.084, 15.686], [6.892, 3.44, 7.242], [5.5, 2.98, 12.73], [9.544, 8.254, 8.338], [1.056, 6.641, 6.007], [9.672, 6.283, 10.069], [9.563, 8.728, 11.017], [0.693, 1.476, 11.232], [3.296, 7.754, 7.986], [2.926, 1.389, 6.86], [8.011, 1.134, 7.122], [1.26, 0.151, 13.492], [5.205, 9.662, 13.842], [10.473, 7.84, 5.824], [5.292, 7.533, 6.089], [9.605, 1.288, 7.093], [10.063, 10.273, 6.712], [5.289, 0.435, 9.766], [0.107, 3.94, 6.374], [7.954, 8.522, 6.235], [10.096, 2.412, 5.985], [4.496, 1.812, 12.356], [9.544, 0.613, 18.509], [3.213, 2.09, 20.464], [1.896, 4.004, 22.801], [8.615, 0.502, 24.183], [5.803, 4.972, 18.039], [4.614, 7.508, 22.608], [3.369, 0.505, 24.193], [6.03, 2.254, 23.082], [6.071, 2.323, 20.988], [9.614, 6.122, 18.589], [10.241, 0.752, 20.391], [9.866, 4.007, 22.597], [1.428, 2.927, 18.207], [9.865, 0.505, 22.601], [4.665, 2.258, 24.559], [5.187, 4.823, 16.154], [4.614, 0.508, 22.605], [0.782, 5.755, 23.083], [9.174, 4.5, 15.458], [1.713, 0.318, 19.448], [3.079, 8.533, 20.568], [9.864, 7.506, 22.598], [1.895, 7.506, 22.803], [1.304, 8.808, 15.383], [9.913, 2.257, 24.557], [7.473, 9.256, 24.607], [7.472, 5.75, 24.612], [8.831, 8.024, 20.856], [6.03, 9.255, 23.085], [0.044, 9.32, 21.022], [3.038, 4.924, 20.28], [2.222, 2.255, 24.618], [2.724, 6.84, 19.555], [7.901, 3.81, 20.353], [8.522, 1.881, 20.553], [2.223, 9.255, 24.617], [4.48, 6.49, 18.549], [3.367, 7.505, 24.195], [7.144, 0.504, 22.791], [4.615, 4.012, 22.607], [1.894, 0.505, 22.805], [0.688, 2.39, 21.012], [0.782, 2.254, 23.086], [7.262, 3.281, 18.481], [8.406, 6.52, 15.646], [6.094, 4.896, 20.226], [9.914, 9.251, 24.557], [8.618, 7.501, 24.184], [1.155, 4.096, 19.954], [7.471, 2.252, 24.606], [3.262, 10.468, 20.734], [10.34, 4.676, 13.774], [0.781, 9.254, 23.086], [3.001, 1.794, 18.346], [7.145, 4.005, 22.792], [1.541, 5.447, 14.422], [9.426, 6.659, 13.895], [4.621, 0.14, 19.333], [7.141, 7.502, 22.799], [3.367, 4.004, 24.194], [9.913, 5.752, 24.554], [8.618, 4.002, 24.182], [0.772, 5.872, 20.902], [9.652, 4.103, 19.197], [4.664, 5.755, 24.569], [7.299, 9.294, 20.817], [2.221, 5.755, 24.614], [4.519, 3.594, 20.511], [9.545, 8.079, 19.002], [8.451, 6.085, 20.379], [4.666, 9.257, 24.563], [6.027, 5.752, 23.09], [6.774, 9.877, 17.634], [9.088, 2.663, 17.122], [4.378, 9.072, 17.234], [8.393, 8.718, 15.641], [2.278, 8.066, 17.943], [1.581, 8.147, 12.954], [10.135, 6.914, 16.736], [1.231, 5.699, 18.405], [0.409, 9.437, 17.52], [2.92, 2.055, 12.744], [4.508, 3.305, 18.46], [6.169, 4.813, 12.176], [9.7, 8.748, 13.208], [6.579, 6.484, 14.808], [6.879, 0.558, 19.601], [8.208, 0.86, 15.919], [7.733, 5.862, 17.563], [3.023, 0.395, 16.978], [1.812, 6.532, 16.269], [2.668, 6.294, 12.353]]}, "structure_after_r2SCAN": {"cell_angstrom": [10.5, 10.5, 30.0], "elements": "Si Si O O Si O Si O Si Si O O O O O O Si O O Si O O Si O O O O O Si O O O O Si O O Si Si O O Si O Si Si O O Si Si O O O O O O Si O O O O O O O Si O O Si O Si Si O O Si O O O Hf Hf O Hf Hf O Hf Hf O O O O O O Hf O O O O O O O O O Hf Hf O O O Hf Hf O O O Hf O O O O Hf O Hf O O Hf Hf O Hf Hf Hf Hf O O O O O Hf O Hf O O O O O Hf O O O Hf O La La O O O O O La O O Sm La O Sm O O O Sm Sm", "tags": "10101111000111100010000110110000000110011110001110101001110001100001000111221222111212212211122122212112111212222121112212112121112222112121112211111111111111111111", "positions_angstrom": [[9.95, 4.934, 10.924], [3.743, 7.962, 6.422], [4.555, 5.522, 13.475], [6.683, 7.696, 8.317], [5.138, 5.862, 14.958], [1.25, 7.812, 9.763], [5.478, 8.251, 11.234], [2.656, 5.593, 9.484], [7.82, 4.75, 7.475], [2.595, 2.684, 7.751], [5.491, 1.182, 6.588], [3.682, 9.226, 14.222], [6.395, 6.894, 10.756], [0.44, 2.534, 13.557], [5.963, 9.602, 10.453], [7.615, 5.301, 8.993], [2.109, 6.927, 8.731], [10.08, 1.79, 8.587], [8.789, 4.514, 11.989], [6.416, 6.373, 9.201], [4.412, 10.348, 8.55], [3.906, 3.559, 8.07], [4.159, 0.345, 7.014], [5.92, 8.507, 12.803], [3.982, 7.782, 11.129], [9.396, 4.462, 7.311], [6.055, 9.623, 15.172], [4.419, 1.244, 10.804], [6.806, 7.455, 6.705], [1.114, 6.364, 7.599], [6.284, 1.548, 9.084], [2.072, 2.208, 9.187], [2.573, 7.153, 5.57], [4.028, 4.717, 9.191], [5.128, 5.672, 8.538], [10.438, 3.718, 9.995], [10.095, 7.817, 9.802], [6.64, 1.864, 7.519], [7.368, 5.939, 6.449], [5.123, 0.505, 13.149], [2.097, 9.123, 13.943], [0.736, 5.187, 11.888], [1.368, 1.532, 12.709], [9.496, 8.738, 6.777], [3.752, 9.564, 6.122], [1.523, 3.654, 7.078], [7.489, 9.748, 16.047], [0.564, 2.252, 9.791], [4.527, 4.499, 10.711], [0.493, 5.216, 5.382], [4.198, 7.0, 15.643], [6.892, 3.44, 7.242], [5.539, 2.891, 12.68], [9.544, 8.254, 8.338], [1.056, 6.641, 6.007], [9.684, 6.27, 10.074], [9.563, 8.708, 11.011], [0.704, 1.434, 11.198], [3.296, 7.754, 7.986], [2.926, 1.389, 6.86], [8.011, 1.134, 7.122], [1.347, 0.01, 13.386], [5.208, 9.578, 13.796], [10.473, 7.84, 5.824], [5.292, 7.533, 6.089], [9.605, 1.288, 7.093], [10.063, 10.273, 6.712], [5.304, 0.422, 9.759], [0.107, 3.94, 6.374], [7.954, 8.522, 6.235], [10.096, 2.412, 5.985], [4.491, 1.756, 12.34], [9.502, 0.402, 18.461], [3.207, 1.957, 20.331], [1.927, 3.771, 22.687], [8.646, 0.27, 24.069], [5.876, 4.776, 17.953], [4.645, 7.276, 22.494], [3.4, 0.272, 24.078], [6.061, 2.022, 22.968], [6.088, 2.112, 20.89], [9.716, 5.896, 18.514], [10.278, 0.535, 20.304], [9.897, 3.775, 22.483], [1.478, 2.744, 18.094], [9.896, 0.273, 22.487], [4.696, 2.026, 24.445], [5.231, 4.673, 16.075], [4.646, 0.276, 22.491], [0.813, 5.522, 22.969], [9.258, 4.305, 15.404], [1.72, 0.132, 19.35], [3.185, 8.385, 20.476], [9.894, 7.274, 22.484], [1.926, 7.274, 22.688], [1.307, 8.671, 15.289], [9.944, 2.025, 24.443], [7.504, 9.023, 24.492], [7.503, 5.518, 24.498], [8.86, 7.786, 20.752], [6.06, 9.022, 22.971], [0.084, 9.092, 20.913], [3.11, 4.755, 20.246], [2.253, 2.023, 24.504], [2.808, 6.658, 19.495], [7.992, 3.627, 20.275], [8.592, 1.714, 20.536], [2.254, 9.023, 24.503], [4.517, 6.278, 18.466], [3.398, 7.273, 24.08], [7.175, 0.272, 22.677], [4.646, 3.78, 22.493], [1.926, 0.273, 22.69], [0.731, 2.164, 20.916], [0.813, 2.022, 22.972], [7.336, 3.05, 18.399], [8.502, 6.301, 15.584], [6.153, 4.695, 20.118], [9.945, 9.019, 24.443], [8.649, 7.269, 24.07], [1.259, 3.864, 19.878], [7.502, 2.02, 24.492], [3.283, 10.316, 20.621], [10.428, 4.501, 13.711], [0.812, 9.022, 22.972], [3.057, 1.609, 18.207], [7.176, 3.773, 22.678], [1.636, 5.182, 14.332], [9.524, 6.479, 13.859], [4.59, 0.034, 19.166], [7.172, 7.27, 22.685], [3.398, 3.772, 24.079], [9.944, 5.52, 24.44], [8.649, 3.77, 24.068], [0.792, 5.637, 20.803], [9.739, 3.88, 19.113], [4.695, 5.523, 24.455], [7.334, 9.048, 20.727], [2.252, 5.523, 24.499], [4.576, 3.401, 20.4], [9.587, 7.841, 18.915], [8.513, 5.838, 20.302], [4.697, 9.025, 24.449], [6.058, 5.52, 22.976], [6.822, 9.63, 17.524], [9.168, 2.454, 17.017], [4.425, 8.933, 17.15], [8.4, 8.468, 15.559], [2.338, 7.895, 17.9], [1.661, 7.992, 12.884], [10.227, 6.694, 16.673], [1.335, 5.487, 18.354], [0.477, 9.232, 17.454], [2.92, 2.027, 12.72], [4.561, 3.13, 18.339], [6.348, 4.77, 12.215], [9.769, 8.599, 13.201], [6.716, 6.156, 14.592], [6.964, 0.396, 19.478], [8.326, 0.604, 15.823], [7.798, 5.65, 17.482], [2.99, 0.212, 16.854], [1.974, 6.266, 16.206], [2.804, 6.102, 12.122]]}, "notes_on_the_results": {"known_limit": "Where our DFT code holds a lanthanide's 4f shell in the core, it uses pslibrary's PAW files with an added f projector. That projector was set by agreement with VASP, so a repeat in VASP isn't wholly independent. "}, "run_times": ["melt and quench of 2 cells with the learned potential PET-MAD, 64 runs (164 atoms): 2,513 to 6,662 s each on 4 vCPUs (AMD EPYC, Intel Xeon).", "r²SCAN relaxation in our DFT code, 128 runs (164 atoms): 166 to 1,082 s each on 16 vCPUs (AMD EPYC, Intel Xeon).", "HSE06 single point in our DFT code, 4 runs (164 atoms): 564 to 1,004 s each on 16 vCPUs (AMD EPYC, Intel Xeon)."]}